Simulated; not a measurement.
{"series": "A molecule breaks one of a surface atom's bonds (the etchant: HCl; the surface: α-cristobalite SiO₂(101) with 4.9 single silanols per nm²; the site: 1; the bond: to *O (a back bond); the atom's end groups: F; the atom's bonds to the solid: 3)", "what_changes": "the proton's relay", "about": "These values are gathered from the members' own records, and the series may have further members that aren't given here. A pair of members is compared in the methods that have both. The methods disagree on it if two put it in opposite orders, each by more than any stated margin, and it's otherwise too close to tell if one is within that margin. Signs are counted likewise. A percentage is null where the mean size is within the margin. Agreement between methods doesn't show that they're right.", "quantities": [{"quantity": "the adsorption energy, in eV", "methods_and_checks": ["Plane-wave PAW DFT on slabs in VASP 6.6.1, with no zero-point terms. A learned potential proposed the structures, r²SCAN+rVV10 converged them, and any other method is a single point on those. Where 17 saddles from the same search were set against experiments, mostly for small molecules on silicon and metals, r²SCAN+rVV10's energy from the gas was off by 0.38 eV on average (70% of their mean size), and too low in 16. Against seven measured activation energies of eliminations from silanes, halodisilanes and germanes in the gas, r²SCAN+rVV10 with zero-point terms was off by 0.18 eV on average (8%), and missed our mark on the changes between like reactions (0.28 eV off, or about 100% of their mean size). On those molecules ωB97M-V (7%) and CCSD(T) (5%) met our marks. The highest step of one atom's removal didn't predict the measured activation energies of eight whole etches of Si and SiO₂, and missed our mark. Three of those, all by halogens or their atoms, had a stage for which no path to a stable product was found, and the other five were off by 0.8 eV on average (about 80%). These checks, and any counts of repeated searches, are from calculations in our DFT code, another code. The quickest 26 of 28 steps that were searched afresh in both codes had the same sort of outcome, though in one a search found only a part of the path. Their r²SCAN+rVV10 barriers and other energies differed by a mean 0.018 eV (under 2%), and by at most 0.05 eV but for two reaction energies (0.13 and 0.28 eV), whose searches probably found different products. The other 2 weren't compared. RPBE has no dispersion term, so can put a state that dispersion binds, as it does a large adsorbed molecule, far too high. The methods' agreement is therefore also counted without it. A value “on a cluster” is a hybrid's on the slab, corrected to the named method on a cluster that is cut from it, and so isn't independent of that hybrid's."], "members": [{"member": "H₂O", "note": "Its own record lists a doubt. In its adsorbed complex a proton is shared or has passed to a base.", "r²SCAN+rVV10": -1.41, "CCSD(T) on a cluster": -1.11, "HSE06-D3(BJ)": -1.34, "rev-vdW-DF2": -1.29, "RPBE": -0.44, "ωB97M-V on a cluster": -1.27}, {"member": "NH₃", "note": "Its own record lists a doubt. Its path starts with one bond already parted, for which no saddle was located. In its adsorbed complex a proton is shared or has passed to a base.", "r²SCAN+rVV10": -1.99, "CCSD(T) on a cluster": -1.82, "HSE06-D3(BJ)": -1.98, "rev-vdW-DF2": -1.88, "RPBE": -1.09, "ωB97M-V on a cluster": -1.93}], "agreement": {"margin": 0.03, "all methods but CCSD(T) on a cluster and RPBE and ωB97M-V on a cluster": {"on_each_member's_sign": {"agree": 2, "disagree": 0}, "on_each_pair's_order": {"agree": 1, "disagree": 0}}, "all methods": {"on_each_member's_sign": {"agree": 2, "disagree": 0}, "on_each_pair's_order": {"agree": 1, "disagree": 0}}, "HSE06-D3(BJ) against r²SCAN+rVV10": {"on_each_member's_sign": {"agree": 2, "disagree": 0}, "on_each_pair's_order": {"agree": 1, "disagree": 0}, "mean_difference": 0.04, "mean_absolute_difference_as_percent_of_the_mean_size": 2.4, "mean_absolute_difference_in_changes_between_members_as_percent_of_their_mean_size": 10.3}, "rev-vdW-DF2 against r²SCAN+rVV10": {"on_each_member's_sign": {"agree": 2, "disagree": 0}, "on_each_pair's_order": {"agree": 1, "disagree": 0}, "mean_difference": 0.115, "mean_absolute_difference_as_percent_of_the_mean_size": 6.8, "mean_absolute_difference_in_changes_between_members_as_percent_of_their_mean_size": 1.7}, "CCSD(T) on a cluster against r²SCAN+rVV10": {"on_each_member's_sign": {"agree": 2, "disagree": 0}, "on_each_pair's_order": {"agree": 1, "disagree": 0}, "mean_difference": 0.235, "mean_absolute_difference_as_percent_of_the_mean_size": 13.8, "mean_absolute_difference_in_changes_between_members_as_percent_of_their_mean_size": 22.4}, "RPBE against r²SCAN+rVV10": {"on_each_member's_sign": {"agree": 2, "disagree": 0}, "on_each_pair's_order": {"agree": 1, "disagree": 0}, "mean_difference": 0.935, "mean_absolute_difference_as_percent_of_the_mean_size": 55.0, "mean_absolute_difference_in_changes_between_members_as_percent_of_their_mean_size": 12.1}, "ωB97M-V on a cluster against r²SCAN+rVV10": {"on_each_member's_sign": {"agree": 2, "disagree": 0}, "on_each_pair's_order": {"agree": 1, "disagree": 0}, "mean_difference": 0.1, "mean_absolute_difference_as_percent_of_the_mean_size": 5.9, "mean_absolute_difference_in_changes_between_members_as_percent_of_their_mean_size": 13.8}}}, {"quantity": "the reaction energy, in eV", "methods_and_checks": ["Plane-wave PAW DFT on slabs in VASP 6.6.1, with no zero-point terms. A learned potential proposed the structures, r²SCAN+rVV10 converged them, and any other method is a single point on those. Where 17 saddles from the same search were set against experiments, mostly for small molecules on silicon and metals, r²SCAN+rVV10's energy from the gas was off by 0.38 eV on average (70% of their mean size), and too low in 16. Against seven measured activation energies of eliminations from silanes, halodisilanes and germanes in the gas, r²SCAN+rVV10 with zero-point terms was off by 0.18 eV on average (8%), and missed our mark on the changes between like reactions (0.28 eV off, or about 100% of their mean size). On those molecules ωB97M-V (7%) and CCSD(T) (5%) met our marks. The highest step of one atom's removal didn't predict the measured activation energies of eight whole etches of Si and SiO₂, and missed our mark. Three of those, all by halogens or their atoms, had a stage for which no path to a stable product was found, and the other five were off by 0.8 eV on average (about 80%). These checks, and any counts of repeated searches, are from calculations in our DFT code, another code. The quickest 26 of 28 steps that were searched afresh in both codes had the same sort of outcome, though in one a search found only a part of the path. Their r²SCAN+rVV10 barriers and other energies differed by a mean 0.018 eV (under 2%), and by at most 0.05 eV but for two reaction energies (0.13 and 0.28 eV), whose searches probably found different products. The other 2 weren't compared. RPBE has no dispersion term, so can put a state that dispersion binds, as it does a large adsorbed molecule, far too high. The methods' agreement is therefore also counted without it. A value “on a cluster” is a hybrid's on the slab, corrected to the named method on a cluster that is cut from it, and so isn't independent of that hybrid's. A relay comes back unchanged, so it can't change this energy. Any differences here only show which forms of the surface and the product each case's search found."], "members": [{"member": "H₂O", "note": "Its own record lists a doubt. In its adsorbed complex a proton is shared or has passed to a base. It's to the lowest product found, which is at another bond or site than the path. The path's own is +0.81 eV in r²SCAN+rVV10.", "r²SCAN+rVV10": 0.08, "HSE06-D3(BJ)": 0.12, "rev-vdW-DF2": 0.11, "RPBE": 0.49}, {"member": "NH₃", "note": "Its own record lists a doubt. In its adsorbed complex a proton is shared or has passed to a base. It's to the lowest product found, which is at another bond or site than the path. The path's own is +0.67 eV in r²SCAN+rVV10.", "r²SCAN+rVV10": 0.08, "HSE06-D3(BJ)": 0.12, "rev-vdW-DF2": 0.11, "RPBE": 0.49}], "agreement": {"margin": 0.03, "all methods but RPBE": {"on_each_member's_sign": {"agree": 2, "disagree": 0}, "on_each_pair's_order": {"agree": 0, "disagree": 0, "too_close_to_tell": 1}}, "all methods": {"on_each_member's_sign": {"agree": 2, "disagree": 0}, "on_each_pair's_order": {"agree": 0, "disagree": 0, "too_close_to_tell": 1}}, "HSE06-D3(BJ) against r²SCAN+rVV10": {"on_each_member's_sign": {"agree": 2, "disagree": 0}, "on_each_pair's_order": {"agree": 0, "disagree": 0, "too_close_to_tell": 1}, "mean_difference": 0.04, "mean_absolute_difference_as_percent_of_the_mean_size": 50.0, "mean_absolute_difference_in_changes_between_members_as_percent_of_their_mean_size": null}, "rev-vdW-DF2 against r²SCAN+rVV10": {"on_each_member's_sign": {"agree": 2, "disagree": 0}, "on_each_pair's_order": {"agree": 0, "disagree": 0, "too_close_to_tell": 1}, "mean_difference": 0.03, "mean_absolute_difference_as_percent_of_the_mean_size": 37.5, "mean_absolute_difference_in_changes_between_members_as_percent_of_their_mean_size": null}, "RPBE against r²SCAN+rVV10": {"on_each_member's_sign": {"agree": 2, "disagree": 0}, "on_each_pair's_order": {"agree": 0, "disagree": 0, "too_close_to_tell": 1}, "mean_difference": 0.41, "mean_absolute_difference_as_percent_of_the_mean_size": 512.5, "mean_absolute_difference_in_changes_between_members_as_percent_of_their_mean_size": null}}}]}